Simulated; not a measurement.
{"formula": "Sr16Cu8O23", "space_group": "P-1", "property": "magnetic ordering temperature, exchange couplings and magnons", "method": {"name": "r²SCAN linear response, with a classical Monte Carlo", "program": "The DFT code and UppASD 6.0.2", "known_error": "On insulators it came within a fifth of the measured ordering temperature for 10 of 16 in our first test, but within a quarter for only 3 of 11 in a second, where it gave 0.5 to 5 times the measured one."}, "notes": ["The spins are turned slightly, with all the electrons free to relax, and the energy is mapped on E = −Σ J e·e over pairs of unit vectors, so a positive J favours parallel spins.", "The response is on a k-mesh of 60 points, with 482 empty bands and a smearing of 0.05 eV.", "The response leaves out the U with which the crystal was relaxed.", "The Curie–Weiss temperature is much rougher than an ordering temperature, and can have the wrong sign where couplings compete.", "A coupling's neighbours are the number of such pairs that an atom of its first site has, on average.", "On Cu, r²SCAN's magnons are probably too high, as Sr₂CuO₂Cl₂'s are by over half.", "An element's sites are numbered as they come in the structure.", "The remaining notes are on the crystal's structure and ground state.", "In our tests on ten oxides and oxychlorides of divalent Cu, the gap in r²SCAN with a U missed measured ones by 0.4 eV on average, and was from 1.0 too narrow to 0.4 too wide.", "r²SCAN+U can choose the wrong magnetic order, or give one to a crystal that really has none."], "caution": "The crystal's structure or ground state is in some doubt; see the notes after the results.", "structure": {"cell": {"a": 6.855, "b": 10.116, "c": 11.225, "alpha": 106.46, "beta": 98.05, "gamma": 106.12}, "sites": [["Sr", "2i", 0.0304, 0.741, 0.3745], ["Sr", "2i", 0.0922, 0.3862, 0.3776], ["Sr", "2i", 0.1549, 0.863, 0.1252], ["Sr", "2i", 0.2056, 0.5095, 0.1283], ["Sr", "2i", 0.2824, 0.9918, 0.8741], ["Sr", "2i", 0.3409, 0.6419, 0.8713], ["Sr", "2i", 0.4057, 0.1138, 0.6258], ["Sr", "2i", 0.4652, 0.7615, 0.6227], ["Cu", "2i", 0.0672, 0.0658, 0.3766], ["Cu", "2i", 0.1869, 0.1861, 0.1256], ["Cu", "2i", 0.3223, 0.321, 0.8793], ["Cu", "2i", 0.4397, 0.4383, 0.6274], ["O", "1a", 0, 0, 0], ["O", "2i", 0.0478, 0.7373, 0.874], ["O", "2i", 0.1049, 0.4034, 0.8848], ["O", "2i", 0.1149, 0.1154, 0.7452], ["O", "2i", 0.1686, 0.8555, 0.622], ["O", "2i", 0.2054, 0.5158, 0.6256], ["O", "2i", 0.2541, 0.2521, 0.5024], ["O", "2i", 0.3023, 0.9859, 0.3756], ["O", "2i", 0.3253, 0.6392, 0.3726], ["O", "2i", 0.3734, 0.374, 0.2479], ["O", "2i", 0.4188, 0.1064, 0.1256], ["O", "2i", 0.4449, 0.7459, 0.1152]], "relaxed_in": "r²SCAN+U (U = 3 eV on Cu)", "starting_structure": "a calculated one from the Materials Project"}, "values": {"neel_temperature_K": null, "mean_field_temperature_K": null, "curie_weiss_temperature_K": -275, "model_keeps_the_order": true, "magnon_bandwidth_meV": null, "mean_spins_with_what_they_induce_μB": {"Cu1": 0.76, "Cu2": 0.58, "Cu4": 0.56}, "chief_couplings": [{"pair": "Cu1–Cu2", "distance_Å": 3.48, "neighbours": 1, "spins": "opposed", "J_meV": -0.5}, {"pair": "Cu1–Cu2", "distance_Å": 7.82, "neighbours": 1, "spins": "parallel", "J_meV": 8.5}, {"pair": "Cu1–Cu1", "distance_Å": 3.52, "neighbours": 1, "spins": "opposed", "J_meV": -0.5}, {"pair": "Cu1–Cu1", "distance_Å": 11.85, "neighbours": 1, "spins": "opposed", "J_meV": -0.7}, {"pair": "Cu1–Cu1", "distance_Å": 11.85, "neighbours": 1, "spins": "opposed", "J_meV": 0.0}, {"pair": "Cu4–Cu4", "distance_Å": 3.54, "neighbours": 1, "spins": "opposed", "J_meV": -0.5}, {"pair": "Cu1–Cu4", "distance_Å": 3.91, "neighbours": 1, "spins": "opposed", "J_meV": -56.7}, {"pair": "Cu2–Cu2", "distance_Å": 3.91, "neighbours": 1, "spins": "opposed", "J_meV": -52.2}, {"pair": "Cu2–Cu4", "distance_Å": 3.91, "neighbours": 1, "spins": "opposed", "J_meV": -48.4}, {"pair": "Cu2–Cu4", "distance_Å": 7.82, "neighbours": 1, "spins": "parallel", "J_meV": 7.1}]}, "ground_state": {"method": "r²SCAN+U", "program": "dft", "energy_above_hull_meV_per_atom": 13, "magnetic_order": "antiferromagnetic"}, "notes_on_the_results": {"notes": ["In this calculation it is an insulator. The moment on O4 (0.11 μB) counts as induced, and not as a spin.", "All of one atom's couplings add up to: Cu1 +66.3, Cu2 +116, Cu4 +113 meV. In such a sum each counts as positive where it favours this order. The model fades them out between 7 and 14 Å, and each sum is of the faded ones, though the chief couplings are given whole. In the model, parallel spins lie 89 meV per spin above this order, with the structure held.", "In the model this order is stable against every small turn, so no spiral, canting or other order lies lower.", "In a classical Monte Carlo (UppASD) it is disordered even at a twenty-fifth of the 401 K of mean field, so no ordering temperature or magnons are given. Its couplings of over a twentieth of the strongest join the spins only into small groups.", "With the same couplings, quantum spins that all had one S would have mean-field and Curie–Weiss temperatures (S + 1)/S times as large as these classical ones. But the model's moments differ in size, and if the real spins do too, no such factor holds.", "The remaining notes are on the crystal's structure and ground state.", "The lowest calculated mixture of competing phases rests on the fitted energy of Cu, with which that metal's compounds are usually off by 0.1 eV for each of its atoms, and seldom by over 0.3. Alloys and other metal-rich compounds of Cu are left out in r²SCAN+U, and one of them might lower the mixture."]}, "run_times": {"this_property": ["r²SCAN single point (47 atoms, 36 k-points, spin-polarised, light settings): 3.1 min on 16 vCPUs (AMD EPYC).", "r²SCAN single point with exchange couplings (47 atoms, 60 k-points, spin-polarised): 22 min on 32 vCPUs (AMD EPYC).", "UppASD, classical Heisenberg Monte Carlo temperature scan with the model's ground state and spin waves (6 spins and 305 couplings per cell, supercells of some thousands of spins): 8 s on 16 vCPUs (Intel Xeon).", "Together these used 13 vCPU-hours."]}}